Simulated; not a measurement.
{"formula": "RhRuO4", "space_group": "Cmmm", "property": "relaxed structure and formation energy", "method": {"name": "r²SCAN", "program": "dft", "known_error": "On oxides and halides in our tests, it missed measured formation enthalpies by 0.07 eV per atom and volumes by 1% on average. Its competing phases and elements may have used any of our builds. Put on one zero, their energies agreed within 0.13 meV per atom in nine of ten, but about one magnetic run in fifty ended in another state."}, "notes": ["A learned potential took the relaxation's first steps, and DFT finished it. No distortion of lower symmetry was looked for, except any that an order of spins or orbitals brings, so the crystal may be unstable against one.", "The hull is built from a list of measured and predicted phases of these elements, in the same method. Most of those were relaxed by a learned potential and then loosely by DFT, which in a few left the potential's cell as it was.", "In our tests the cohesive energies of 22 transition metals missed by 0.4 eV per atom on average, and a compound carries its elements' errors in proportion.", "The states at the Fermi level are averaged over about 0.1 eV.", "A label such as O1 counts that element's sites, in the structure's order.", "The formation energy is relative to fcc Rh, hcp Ru and O₂ molecules.", "Without a U, r²SCAN can turn an insulating oxide or halide with moments into a metal.", "The calculation leaves out spin–orbit coupling, which is strong on Ru, and can change or remove the moments, and with them the order and any gap.", "r²SCAN can give a metal moments that are too large, or that the real one lacks, and can choose the wrong order."], "structure": {"cell": {"a": 6.305, "b": 6.386, "c": 3.1}, "sites": [["Rh", "2a", 0, 0, 0], ["Ru", "2c", 0.5, 0, 0.5], ["O", "4h", 0.1979, 0, 0.5], ["O", "4i", 0, 0.3099, 0]], "relaxed_in": "r²SCAN", "before_relaxation": {"source": "a calculated one from the Open Quantum Materials Database", "space_group": "Cmmm", "cell": {"a": 6.35, "b": 6.383, "c": 3.13}, "sites": [["Rh", "2a", 0, 0, 0], ["Ru", "2c", 0.5, 0, 0.5], ["O", "4h", 0.1968, 0, 0.5], ["O", "4i", 0, 0.3102, 0]]}}, "values": {"formation_energy_eV_per_atom": -1.105, "energy_above_hull_meV_per_atom": 0, "cohesive_energy_eV_per_atom": 4.95, "band_gap_eV": 0.0, "states_at_fermi_level_per_eV_per_atom": 0.24, "unenhanced_sommerfeld_coefficient_mJ_per_K2_per_mol_of_atoms": 0.57, "density_g_per_cm3": 7.13, "volume_Å3_per_atom": 10.4, "magnetic_order": "antiferromagnetic", "kind_of_order_is_decided_in_this_method": true, "net_moment_μB_per_formula_unit": 0.0, "dimensions_of_bonding": 3, "is_polar": false, "nearest_neighbours_Å": {"Ru–O": 1.9, "Rh–O": 1.98}, "neighbours": {"Rh": "6 O (2 at 1.98 and 4 at 1.99 Å) [RhO₆ octahedron, angles 78 to 102°]", "Ru": "6 O (2 at 1.90 and 4 at 1.97 Å) [RuO₆ octahedron, angles 76 to 104°]", "O1": "1 Ru at 1.90 Å and 2 Rh at 1.99 Å", "O2": "2 Ru at 1.97 Å and 1 Rh at 1.98 Å"}, "shortest_distances_of_other_pairs_Å": {"Rh–Rh": 3.1, "Ru–Ru": 3.1, "Rh–Ru": 3.51}, "lowest_mixture_of_other_formulas": [{"formula": "Rh2RuO6", "space_group": "P4_2/mnm", "share_of_atoms": 0.75, "formation_energy_eV_per_atom": -1.063, "structure_is_by_analogy": true}, {"formula": "RuO2", "space_group": "P4_2/mnm", "share_of_atoms": 0.25, "formation_energy_eV_per_atom": -1.193, "structure_is_from": "the Materials Project"}], "energy_above_that_mixture_meV_per_atom": -9}, "notes_on_the_results": {"notes": ["Through its 6 O, Rh shares edges with 2 Rh, and corners with 8 Ru. Through its 6 O, Ru shares edges with 2 Ru, and corners with 8 Rh.", "Another structure of this formula, one from Alexandria in space group I4_1md, lies 7 meV per atom above the crystal.", "The relaxed crystal is itself among the listed phases, one from OQMD.", "It has no gap, as the valence and conduction bands overlap, by at least 0.60 eV."]}, "run_times": {"relaxation_and_ground_state": ["The learned potential PET-MAD, first guess at the structure, which DFT may not use (6 atoms): 14 s on 4 vCPUs (AMD EPYC).", "r²SCAN single point, 11 runs: from 7 s (6 atoms, 448 k-points, light settings) to 20 s (12 atoms, 6×6×6 k-mesh, spin-polarised, light settings) on 4 vCPUs (AMD EPYC), summing to 2.1 min.", "r²SCAN single point, 2 runs (12 atoms, spin-polarised): 8 s (224 k-points, light settings) and 12 s (720 k-points) on 16 vCPUs (AMD EPYC).", "r²SCAN relaxation, 2 runs (6 atoms, 600 k-points, 6 steps): 14 to 17 s each on 4 vCPUs (AMD EPYC).", "r²SCAN relaxation, 2 runs: 10 s (6 atoms, 1,440 k-points, 4 steps) and 13 s (12 atoms, 288 k-points, spin-polarised, 5 steps) on 16 vCPUs (AMD EPYC).", "r²SCAN single point with band energies, 3 runs (12 atoms, 720 k-points, spin-polarised): from 17 s (bands at 15 k-points) to 53 s (bands at 913 k-points) on 16 vCPUs (AMD EPYC), summing to 1.7 min.", "Together these used 50 vCPU-minutes."]}}